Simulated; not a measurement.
{"subject": "Segregation of Ti in place of Al to the coincidence interface of Al-terminated θ-CuAl2(001) with TiN(001)", "series": ["Guests in place of Al at the coincidence interface of Al-terminated θ-CuAl2(001) with TiN(001), in which the guest changes", "Ti in place of Al at the interfaces of CuAl2 (θ phase), in which the other material or the faces that meet changes"], "method": "Plane-wave PAW r²SCAN, at a cutoff of 510 eV, with no spin–orbit coupling, zero-point energy or entropy. The periodic cell has 136 sites and one guest for every 0.72 nm² of the interface, 8.5 Å from its images. Its size is fixed, and its second interface, whose atoms are held, is 15.1 Å away across the CuAl2. The learned potential PET-MAD proposed forms at the interface from 14 starts. r²SCAN relaxed 1 of those forms, mostly the likeliest to be lowest. The perfect crystal, in a cell of 96 sites, was searched likewise. Throughout, the perfect crystal included, the guest replaces one Al atom. It may prefer another sort of site, which isn't compared here. A guest beside a vacancy wasn't tried, and a large one may lie lower there. Nor was it tried on the sites of the TiN or inside that, where it may lie lower. Relaxations ran to 0.015 eV/Å, looser than the program's default, on 5 k-points with a Gaussian smearing of 0.25 eV. Each energy is a single point on 35 k-points, at a smearing of 0.15 eV, with a search for lower electronic states, extrapolated to no smearing. In those the program solves a few k-points and interpolates to the rest, which isn't its default, and the search's trials take a coarser mesh. The other cells' meshes are about as dense. The other methods are such single points on r²SCAN's lowest structures, scaled to their own volume of CuAl2: PBEsol (480 eV, lengths × 1.0011) and RPBE (480 eV, lengths × 1.0199). Neighbours are an element's atoms up to 1.25 times as far as its nearest. A Bader charge is left out where the program warned that the basins are ill-defined. A segregation energy is a form's energy less that of the guest's lowest form in the perfect crystal, so a negative one means that the interface binds it. Whether the guest would dissolve or precipitate isn't tested.", "known_errors": "In our tests on 6 cases at interfaces, twice the area moved the lowest segregation energy by 0.04 eV on average (8% of the mean size, and at most 0.11 eV), and the change in the work of separation by 0.07 eV on average (8% of the mean size, and at most 0.18 eV). Harder searches on other potentials found a form over 0.05 eV lower, in the bulk or at the interface, in none of 20 random cases, and on the faces in 4 of 20. None of those tests had a compound wire or SiO2. ", "lab_check": "Too few measurements could be compared to pass or fail our segregation energies at interfaces. Against the only one, a loosely measured enthalpy at Al's interface with Al₂O₃, r²SCAN bound the guest too weakly, by 57% of the measured size.", "clean_interface": {"method": "r²SCAN", "surface_cells_of_wire_and_partner": [1, 4], "angle_between_their_shortest_lattice_vectors_deg": 0.0, "wire_strain_percent": 0, "partner_principal_strains_percent": [0.3, 0.3], "wire_thickness_A": 15.1, "partner_thickness_A": 8.5, "wire_atoms_in_a_full_layer": 12, "wire_atoms_added_at_the_interface": 0, "wires_outer_layers": [{"atoms": 8, "spacing_from_the_partners_first_layer_A": 2.02}, {"atoms": 4, "spacing_from_the_partners_first_layer_A": 3.23}], "pairs_across_the_interface": {"Al-N": {"shortest_A": 1.96, "within_2.3_A": {"pairs_per_nm2": 11.1, "mean_A": 1.96}}, "Al-Ti": {"shortest_A": 2.92, "within_3.37_A": {"pairs_per_nm2": 44.4, "mean_A": 2.97}}, "Cu-N": {"shortest_A": 3.82}, "Cu-Ti": {"shortest_A": 3.28, "within_3.5_A": {"pairs_per_nm2": 5.6, "mean_A": 3.28}}}, "work_of_separation_J_m2": 1.68, "work_of_adhesion_against_a_perfect_face_J_m2": 1.68, "work_of_parting_one_layer_within_the_wire_J_m2": 2.53, "found_by": "learned potentials' searches over translations and the number of the wire's formula units, with the lowest forms relaxed in r²SCAN. The orientation and termination were chosen, and the interface was kept sharp."}, "in_the_perfect_crystal": [{"form": "in place of Al", "r²SCAN": {"site_without_the_guest": {"neighbours": "4 Cu at a mean 2.56 Å and 11 Al at a mean 3.04 Å", "Voronoi_volume_A3": 15.6}, "guest_to_neighbours_A": {"Cu": [2.66, 2.66, 2.67, 2.67], "Al": [2.69, 2.89, 2.89, 2.96, 2.96, 2.97, 2.97, 3.11, 3.11, 3.29, 3.29]}, "guest_Voronoi_volume_A3": 15.9, "largest_move_of_the_host_A": 0.15, "guest_Bader_charge_e": 1.14, "guest_Hirshfeld_moment_muB": 0.0}, "PBEsol": {"guest_Hirshfeld_moment_muB": 0.0}, "RPBE": {"guest_Hirshfeld_moment_muB": 0.0}}], "at_the_interface": [{"form": "in place of Al, 1.0 Å from the plane", "such_places_per_nm2": 11.11, "r²SCAN": {"site_without_the_guest": {"neighbours": "1 N at a mean 1.96 Å and 2 Cu at a mean 2.44 Å", "Voronoi_volume_A3": 15.6}, "guest_to_neighbours_A": {"N": [2.02], "Cu": [2.54, 2.54]}, "guest_Voronoi_volume_A3": 15.5, "largest_move_of_the_host_A": 0.18, "guest_Bader_charge_e": 1.16, "guest_Hirshfeld_moment_muB": 0.0, "segregation_energy_eV": -0.04}, "PBEsol": {"guest_Hirshfeld_moment_muB": 0.0}, "RPBE": {"guest_Hirshfeld_moment_muB": 0.0}}], "lowest_form": {"segregation_energy_eV": {"r²SCAN": -0.04, "PBEsol": -0.17, "RPBE": -0.16}, "agreement": "In PBEsol and RPBE the interface binds the guest. In r²SCAN the value is within 0.05 eV of zero. They span 0.13 eV, or 76% of the largest."}, "cohesion": {"method": "The cell is parted between its two materials by 13 Å of vacuum, with a dipole correction, and relaxed. The change in the work of separation is the guest's energy on the faces less that in its lowest form at the interface (Rice and Wang's measure), so a positive one strengthens it and a negative one embrittles it. This is ideal brittle parting, with no plasticity, and it matters only as far as the guest gathers there. r²SCAN relaxed 5 of the potential's forms on the faces. The two materials stay joined at the cell's second interface.", "lab_check": "This sort missed its lab check, of the sign of a guest's effect on adhesion. With the guest in the lowest form that counted on either face, r²SCAN (in some cases r²SCAN+rVV10) had the right sign in 12 of 13 cases where it lowers a measured adhesion, and in 6 of 11 where it raises one (3 of 11 before we found values on oxides' faces unsound, and stopped counting them). With the guest kept on the wire's face those were 9 of 13 and 9 of 11. Most of the measurements are loose, and a bare face can be far more reactive than a real one.", "with_the_guest_on_the_face_of_the_wire": {"form": "in place of Al, 2.2 Å beneath the outermost plane of the face of CuAl2", "r²SCAN": {"site_without_the_guest": {"neighbours": "4 Cu at a mean 2.57 Å and 11 Al at a mean 3.00 Å", "Voronoi_volume_A3": 15.2}, "guest_to_neighbours_A": {"Cu": [2.6, 2.6, 2.61, 2.61], "Al": [2.76, 2.78, 2.82, 2.94, 2.94, 3.06, 3.06, 3.09, 3.09, 3.2, 3.2]}, "guest_Voronoi_volume_A3": 15.4, "largest_move_of_the_host_A": 0.26, "guest_Hirshfeld_moment_muB": 0.0, "change_in_work_function_eV": 0.03, "segregation_energy_eV": 0.15}, "PBEsol": {"guest_Hirshfeld_moment_muB": 0.0}, "RPBE": {"guest_Hirshfeld_moment_muB": 0.0}, "change_in_work_of_separation_eV_per_guest": {"r²SCAN": 0.19, "PBEsol": 0.31, "RPBE": 0.3}, "at_this_coverage": {"r²SCAN": {"J_m2": 0.04, "percent_of_the_clean_work": 2.5}}, "agreement": "The methods agree on the sign. In r²SCAN, PBEsol and RPBE it raises the work of separation of the interface. They span 0.12 eV, or 39% of the largest."}, "with_the_guest_on_the_face_of_the_other_material": {"form": "1.9 Å beyond the outermost plane of the face of TiN, with one Al site left empty on the other face", "r²SCAN": {"site_without_the_guest": {"neighbours": "2 Cu at a mean 2.46 Å and 8 Al at a mean 3.01 Å"}, "guest_to_neighbours_A": {"N": [1.88]}, "largest_move_of_the_host_A": 0.29, "guest_Bader_charge_e": 0.41, "guest_Hirshfeld_moment_muB": 1.23, "change_in_work_function_eV": -0.07, "segregation_energy_eV": 3.39}, "PBEsol": {"guest_Hirshfeld_moment_muB": 1.23}, "RPBE": {"guest_Hirshfeld_moment_muB": 1.27}, "change_in_work_of_separation_eV_per_guest": {"r²SCAN": 3.44, "PBEsol": 3.63, "RPBE": 3.29}, "at_this_coverage": {"r²SCAN": {"J_m2": 0.77, "percent_of_the_clean_work": 45.6}}, "agreement": "The methods agree on the sign. In r²SCAN, PBEsol and RPBE it raises the work of this parting, which isn't the easiest. They span 0.34 eV, or 9% of the largest."}}, "structure": {"about": "The lowest form at the interface, relaxed in r²SCAN, in Å, from the guest outwards. The interface is normal to z.", "cell": [[6.001, 6.001, 0.0], [-6.001, 6.001, 0.0], [0.0, 0.0, 23.593]], "atoms": "Ti 0.00 0.00 0.00; N 0.11 -0.11 2.01; Cu 1.71 1.41 -1.24; Cu -1.41 -1.71 -1.25; Al 0.74 -0.74 -2.59; Ti -1.39 1.39 2.11; Al 0.19 2.89 0.07; Al -2.90 -0.19 0.07; Al 2.94 -0.27 0.00; Al 0.27 -2.94 0.01; Ti 1.63 1.37 2.07; Ti -1.37 -1.63 2.07; Ti 1.63 -1.62 2.08; Al -2.23 0.36 -2.54; Al -0.36 2.23 -2.54; N -2.90 -0.12 2.04; N 0.12 2.90 2.04; N 0.13 -3.13 2.00; N 3.13 -0.12 1.99; Al -2.73 2.73 0.02; Ti 0.12 -0.12 4.09; Al -2.87 -3.13 0.04; Cu -1.32 -1.69 -3.72; Cu 1.70 1.33 -3.72; N -2.87 2.87 1.98; Al 2.64 -2.64 -2.56; Al 3.75 0.38 -2.59; Al -0.38 -3.75 -2.59; N -1.37 1.37 4.16; N -1.37 -1.62 4.15; N 1.63 1.37 4.15; N -2.87 -3.13 2.00; Cu -1.36 4.37 -1.15; Cu -4.37 1.36 -1.15; N 1.62 -1.62 4.15; Al -0.36 0.36 -4.93; Al -3.38 -2.62 -2.63; Ti -2.87 -0.13 4.14; Ti 0.13 2.87 4.14; Ti -4.38 1.39 2.09; Ti -1.39 4.39 2.09; Ti -4.37 -1.63 2.10; Ti 0.13 -3.12 4.13; Ti 3.12 -0.13 4.13; Ti -1.38 -4.62 2.09; Al 0.72 -2.62 -4.90; Al 2.63 -0.71 -4.90; Ti -2.87 2.87 4.11; Cu -4.29 1.31 -3.66; Cu -1.31 4.30 -3.66; Al -2.27 2.28 -4.89; Al -5.27 -0.72 -2.54; Ti -2.87 -3.13 4.11; Al 0.04 5.96 0.02; Al -3.36 -0.71 -4.91; Al 0.72 3.36 -4.91; N -4.37 1.38 4.15; N -1.37 4.38 4.15; N -5.88 -0.12 1.98; N -4.37 -1.63 4.15; N 0.14 -0.13 6.28; N -1.37 -4.63 4.14; Cu -1.33 -1.66 -6.14; Cu 1.67 1.34 -6.14; Ti -1.37 1.37 6.27; Al -2.28 -3.72 -4.97; Ti -1.36 -1.63 6.27; Ti 1.64 1.37 6.27; Ti 1.64 -1.63 6.26; N -2.86 -0.13 6.29; N 0.13 2.87 6.29; N 0.13 -3.13 6.29; N 3.14 -0.13 6.29; Ti -5.87 -0.13 4.12; Al 0.70 -0.69 -7.34; Al -0.36 -5.64 -4.88; N -2.87 2.88 6.29; N -2.87 -3.13 6.29; Cu -4.33 1.34 -6.09; Cu -1.33 4.33 -6.09; Al -2.30 0.38 -7.33; Al -0.38 2.30 -7.33; Ti -4.37 1.37 6.26; Ti -1.37 4.38 6.26; Ti -4.36 -1.63 6.26; Ti -1.36 -4.63 6.25; Al 2.63 -2.63 -7.31; Al -0.37 -3.69 -7.33; Al 3.70 0.38 -7.32; Ti 0.15 -0.14 8.37; Al -3.38 -2.62 -7.35; N -1.36 1.37 8.33; N -5.87 -0.13 6.29; N -1.36 -1.63 8.35; N 1.64 1.37 8.35; N 1.64 -1.63 8.33; Cu -1.34 -1.65 -8.53; Cu 1.66 1.35 -8.53; Ti -2.85 -0.12 8.37; Ti 0.13 2.86 8.37; Ti 0.13 -3.14 8.37; Ti 3.15 -0.12 8.37; Al -5.30 -0.69 -7.31; Ti -2.87 2.88 8.37; Ti -2.87 -3.12 8.37; N -4.36 1.37 8.35; N -1.36 4.37 8.35; N -4.36 -1.63 8.33; N -1.36 -4.63 8.33; Cu -4.34 1.35 -8.50; Cu -1.34 4.35 -8.50; Al -0.40 0.40 -9.73; Al 0.70 -2.60 -9.73; Al 2.61 -0.69 -9.73; Ti -5.85 -0.14 8.37; Al -2.31 2.32 -9.72; Al -3.39 -0.68 -9.73; Al 0.70 3.40 -9.72; Cu -1.36 -1.63 10.27; Cu 1.64 1.37 10.27; Al -2.30 -3.68 -9.74; Cu -1.35 -1.63 -10.92; Cu 1.64 1.36 -10.92; Al -0.39 -5.60 -9.71; Cu -4.36 1.37 10.27; Cu -1.36 4.37 10.27; Al 0.64 -0.63 11.47; Al -2.36 0.38 11.47; Al -0.37 2.37 11.47; Cu -4.36 1.36 -10.91; Cu -1.35 4.37 -10.91; Al -0.37 -3.63 11.47; Al 3.64 0.38 11.47; Al 2.63 -2.62 11.47; Al -3.37 -2.62 11.47; Al -5.36 -0.63 11.47"}, "run_times": ["relaxations with the learned potential PET-MAD, which propose the guest's sites, 3 runs (96 to 136 atoms): 72 to 125 s each on 16 vCPUs (AMD EPYC, Intel Xeon).", "r²SCAN relaxation, 10 runs (96 to 136 atoms): 94 to 879 s each on 8 vCPUs (AMD EPYC, AMD EPYC 9755, Intel Xeon).", "r²SCAN single point, with a search for lower electronic states, in the DFT code (96 atoms): 359 s on 8 vCPUs (AMD EPYC).", "r²SCAN single point, with a search for lower electronic states, in the DFT code, 2 runs (96 to 136 atoms): 530 to 794 s each on 16 vCPUs (AMD EPYC).", "PBEsol stresses of the perfect crystal, for its lattice, in the DFT code (6 atoms): 51 s on 16 vCPUs (AMD EPYC).", "PBEsol single point, with a search for lower electronic states, in the DFT code, 2 runs (96 atoms): 186 to 246 s each on 8 vCPUs (AMD EPYC, Intel Xeon).", "RPBE stresses of the perfect crystal, for its lattice, in the DFT code (6 atoms): 49 s on 16 vCPUs (AMD EPYC).", "RPBE single point, with a search for lower electronic states, in the DFT code, 2 runs (96 atoms): 235 to 694 s each on 8 vCPUs (AMD EPYC, Intel Xeon).", "r²SCAN single point, with a search for lower electronic states, in the DFT code, 4 runs (136 atoms): 33 to 81 s each on one H100.", "PBEsol single point, with a search for lower electronic states, in the DFT code, 4 runs (136 atoms): 30 to 59 s each on one H100.", "PBEsol single point, with a search for lower electronic states, in the DFT code (136 atoms): 371 s on 16 vCPUs (AMD EPYC).", "RPBE single point, with a search for lower electronic states, in the DFT code, 4 runs (136 atoms): 26 to 53 s each on one H100.", "RPBE single point, with a search for lower electronic states, in the DFT code (136 atoms): 401 s on 16 vCPUs (AMD EPYC).", "r²SCAN relaxation, 5 runs (136 atoms): 22 to 44 s each on one H100.", "r²SCAN single point, with a search for lower electronic states, in the DFT code (136 atoms): 48 s on one H200.", "PBEsol single point, with a search for lower electronic states, in the DFT code (136 atoms): 27 s on one H200.", "RPBE single point, with a search for lower electronic states, in the DFT code (136 atoms): 24 s on one H200."]}